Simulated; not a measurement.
{"formula": "La4N2Se3", "space_group": "C2/c", "property": "point defect", "of": {"defect": "As on Se's site", "site": ["Se", "8f", 0.1162, 0.1308, 0.5356]}, "method": {"name": "HSE06 supercell at one k-point, with the atoms held where r²SCAN+rVV10 left them after a search in PBEsol, and corrected for its size", "program": "VASP 6.6.1, with our DFT code for the band gap and the permittivities, and pydefect 0.10.1 for the correction"}, "notes": ["Only the nearest neighbours are listed, so longer bonds may be left out.", "The remaining notes are on the crystal's structure and ground state.", "The gap in r²SCAN+rVV10 is typically 20 to 30% too narrow, by our tests."], "caution": "Some of these results are doubtful; see the notes after them.", "values": {"host_band_gap_eV": 2.39, "stable_charges": [1, 0, -1], "transition_levels": [{"charges": "+1/0", "above_valence_band_eV": 0.83, "below_conduction_band_eV": 1.55}, {"charges": "0/-1", "above_valence_band_eV": 0.98, "below_conduction_band_eV": 1.41}]}, "structure": {"cell": {"a": 13.347, "b": 10.342, "c": 6.57, "beta": 89.96}, "sites": [["La", "8f", 0.1255, 0.1816, 0.0295], ["La", "8f", 0.1647, 0.422, 0.5741], ["N", "8f", 0.2058, 0.3745, 0.9164], ["Se", "4e", 0, 0.4031, 0.25], ["Se", "8f", 0.1162, 0.1308, 0.5356]], "relaxed_in": "r²SCAN+rVV10", "starting_structure": "a calculated one from the Materials Project"}, "ground_state": {"method": "r²SCAN+rVV10", "program": "our DFT code", "energy_above_hull_meV_per_atom": 0, "magnetic_order": "none"}, "notes_on_the_results": {"notes": ["Charges from +1 to −1 were calculated, in a supercell of 54 atoms whose images lie 10.3 Å apart. There, at one mean-value k-point, away from Γ, VASP relaxed ten defect structures with PBEsol, and then, with r²SCAN+rVV10, the best at each charge that the defect held. A relaxation stops, often at its first step in the second functional, once it is predicted to gain under 4 meV more in the first or 8 meV in the second, and that gain is counted. One that runs out of steps may have up to 50 meV left. The size correction (after Kumagai and Oba) uses a static permittivity of 15 to 23 by axis. Of two sites it is on the one that is lowest at a charge of −1, by 0.04 eV in PBEsol. Its other charges were started only there, and on another site its levels may differ.", "VASP then ran HSE06 on three of the defect's structures and on the perfect cell, with the atoms held. Those are the states that were stable in r²SCAN or might become so, and the hybrid hasn't tested any other charge. The valence-band top is the perfect cell's highest level, moved by r²SCAN's step from its k-point to the true top, and the gap of 2.4 eV is HSE06's by our DFT code.", "As the Fermi level rises through the gap, the defect's charge goes from +1 to 0, then −1. (+1/0) lies 0.83 eV above the valence-band top and 1.55 eV below the conduction-band bottom. (0/−1) lies 0.98 eV above the valence-band top and 1.41 eV below the conduction-band bottom.", "Counting from the valence-band top, the study from r²SCAN+rVV10's energies, in the same gap, has (+1/0) at 0.64 eV; (0/−1) at 0.97 eV.", "At a charge of −1, it has 6 La at 3.01 to 3.27 Å, 1 N at 3.60 Å and 1 Se at 3.76 Å, where Se had 6 La at 3.06 to 3.37 Å, 1 N at 3.57 Å and 1 Se at 3.72 Å. At a charge of 0, with one unpaired electron and 55% of the atoms' spin on one As, it has 6 La at 3.07 to 3.35 Å, 1 N at 3.52 Å and 1 Se at 3.56 Å, where Se had 6 La at 3.06 to 3.37 Å, 1 N at 3.57 Å and 1 Se at 3.72 Å. At a charge of +1, it has 1 Se at 2.57 Å and 4 La at 3.05 to 3.23 Å, where Se had 6 La at 3.06 to 3.37 Å, 1 N at 3.57 Å and 1 Se at 3.72 Å (of which 2 La are now 3.59 to 3.67 Å away and 1 N is now 3.78 Å away), and lies 0.5 Å off the site.", "Much of the conduction-band bottom lies on La, whose 4f levels r²SCAN+rVV10 misplaces, so the defect's levels are less sure than usual.", "The charge 0 is stable by only 0.08 eV, which is within this method's error, so it may not be stable at all.", "Another form of this crystal is 2 meV per atom lower, so this one may be unstable to a distortion that this supercell can't hold."], "on_the_method": {"known_error": "Only two deep acceptors' levels were checked, which were 0.06 and 0.13 eV deeper than measured."}}, "run_times": {"this_property": ["Our DFT code, r²SCAN single point (18 atoms, 24 k-points): 17 s on 4 vCPUs (AMD EPYC).", "Our DFT code, r²SCAN single point (18 atoms, 90 k-points): 15 s on 16 vCPUs (AMD EPYC).", "Our DFT code, r²SCAN single point with band energies, 3 runs (18 atoms, 24 k-points): from 12 s (bands at 63 k-points) to 19 s (bands at 66 k-points) on 16 vCPUs, summing to 46 s.", "Our DFT code, r²SCAN single point with band energies (18 atoms, 24 k-points, bands at 15 k-points): 21 s on 4 vCPUs (AMD EPYC).", "Our DFT code, HSE06 single point with band energies (18 atoms, 36 k-points, bands at 5 k-points): 4.5 min on 32 vCPUs (AMD EPYC).", "Our DFT code, r²SCAN single point with band energies (18 atoms, 50 k-points, bands at 4 k-points): 31 s on 4 vCPUs (AMD EPYC).", "Our DFT code, r²SCAN DFPT Γ-point phonons, permittivity and Born charges with their ground state (18 atoms, 32 k-points, further k-points of its own for the field's response): 83 s on 16 vCPUs (AMD EPYC).", "pydefect, finite-size charge corrections, 11 runs: 2 to 3 s each on 4 vCPUs (AMD EPYC), summing to 27 s.", "Its runs, timed or not, include those on the perfect crystal, and the semilocal search for the defect's structures."]}}